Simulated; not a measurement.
{"formula": "Hf2Ni2Pt", "space_group": "P4/mbm", "property": "relaxed structure and formation energy", "method": {"name": "r²SCAN", "program": "dft", "known_error": "On alloys and other crystals with few anions or none in our tests, it missed measured formation enthalpies by 0.05 eV per atom and volumes by 1.5% on average. Its competing phases and elements may have used any of our builds. Put on one zero, their energies agreed within 0.13 meV per atom in nine of ten, but about one magnetic run in fifty ended in another state."}, "notes": ["A learned potential took the relaxation's first steps, and DFT finished it. No distortion of lower symmetry was looked for, except any that an order of spins or orbitals brings, so the crystal may be unstable against one.", "The values with spin–orbit coupling rest on a further run, with no atom moved. All the others leave it out.", "The hull is built from a list of measured and predicted phases of these elements, in the same method. Most of those were relaxed by a learned potential and then loosely by DFT, which in a few left the potential's cell as it was.", "In our tests the cohesive energies of 22 transition metals missed by 0.4 eV per atom on average, and a compound carries its elements' errors in proportion.", "The states at the Fermi level are averaged over about 0.1 eV.", "The formation energy is relative to hcp Hf, ferromagnetic fcc Ni and fcc Pt.", "Our list of phases has no other structure of this formula, so none was compared."], "values": {"formation_energy_eV_per_atom": -0.754, "energy_above_hull_meV_per_atom": 35, "cohesive_energy_eV_per_atom": 6.3, "band_gap_eV": 0.0, "states_at_fermi_level_per_eV_per_atom": 0.72, "unenhanced_sommerfeld_coefficient_mJ_per_K2_per_mol_of_atoms": 1.69, "density_g_per_cm3": 14.47, "volume_Å3_per_atom": 15.37, "magnetic_order": "none", "formation_energy_with_spin_orbit_eV_per_atom": -0.756, "band_gap_with_spin_orbit_eV": 0.0, "states_at_fermi_level_with_spin_orbit_per_eV_per_atom": 0.73, "dimensions_of_bonding": 3, "is_polar": false, "nearest_neighbours_Å": {"Ni–Ni": 2.41, "Hf–Ni": 2.53, "Ni–Pt": 2.72}, "neighbours": {"Hf": "6 Ni (2 at 2.53 and 4 at 2.65 Å), 4 Pt at 3.01 Å and 2 Hf at 3.25 Å", "Ni": "1 Ni at 2.41 Å, 6 Hf (2 at 2.53 and 4 at 2.65 Å) and 2 Pt at 2.72 Å", "Pt": "4 Ni at 2.72 Å, 8 Hf at 3.01 Å and 2 Pt at 3.25 Å"}, "lowest_mixture_of_other_formulas": [{"formula": "HfPt", "space_group": "Cmcm", "share_of_atoms": 0.4, "formation_energy_eV_per_atom": -1.221, "structure_is_from": "the Materials Project"}, {"formula": "HfNi3", "space_group": "P6_3/mmc", "share_of_atoms": 0.4, "formation_energy_eV_per_atom": -0.501}, {"formula": "HfNi", "space_group": "Cmcm", "share_of_atoms": 0.2, "formation_energy_eV_per_atom": -0.5, "structure_is_from": "the Materials Project"}], "energy_above_that_mixture_meV_per_atom": 35}, "structure": {"cell": {"a": 6.876, "c": 3.251}, "sites": [["Hf", "4g", 0.1764, 0.6764, 0], ["Ni", "4h", 0.3758, 0.8758, 0.5], ["Pt", "2b", 0, 0, 0.5]], "relaxed_in": "r²SCAN", "before_relaxation": {"source": "a calculated one from the Alexandria database", "space_group": "P4/mbm", "cell": {"a": 6.875, "c": 3.323}, "sites": [["Hf", "4g", 0.1768, 0.6768, 0], ["Ni", "4h", 0.376, 0.876, 0.5], ["Pt", "2b", 0, 0, 0.5]]}}, "notes_on_the_results": {"notes": ["No lower state came from starting with parallel or opposed spins."]}, "run_times": {"relaxation_and_ground_state": ["The learned potential PET-OMat, first guess at the structure, which DFT may not use (10 atoms): 8 s on 4 vCPUs (AMD EPYC).", "r²SCAN single point, 11 runs: from 14 s (10 atoms, 216 k-points, light settings) to 69 s (10 atoms, 275 k-points, spin-polarised, light settings) on 4 vCPUs (Intel Xeon), summing to 6.7 min.", "r²SCAN single point (20 atoms, 108 k-points, spin-polarised, light settings): 36 s on 16 vCPUs (Intel Xeon).", "r²SCAN relaxation (10 atoms, 252 k-points, 4 steps): 28 s on 4 vCPUs (Intel Xeon).", "r²SCAN relaxation (10 atoms, 550 k-points, 4 steps): 12 s on 16 vCPUs (Intel Xeon).", "r²SCAN single point with band energies (10 atoms, 300 k-points, bands at 158 k-points): 16 s on 16 vCPUs (Intel Xeon).", "r²SCAN single point with density of states (10 atoms, 108 k-points, 864-point k-mesh for the density of states): 29 s on 4 vCPUs (Intel Xeon).", "r²SCAN+SOC single point with density of states (10 atoms, 108 k-points, 864-point k-mesh for the density of states): 72 s on 16 vCPUs (Intel Xeon).", "Together these used 67 vCPU-minutes."]}}